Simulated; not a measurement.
{"formula": "PrCuGe2", "space_group": "Cmcm", "property": "Seebeck coefficient against doping and temperature", "of": {"carriers": "holes"}, "method": {"name": "Boltzmann equation at a constant relaxation time, on r²SCAN's bands with spin–orbit coupling", "program": "VASP 6.6.1 and BoltzTraP2 26.3.1", "known_error": "In our tests on six undoped semimetals at 300 K, it had the wrong sign in four, and missed the measured coefficients by 9 to 177 μV/K. In later tests with our DFT code on ScAs and WSi₂, whose bands overlap by over 1 eV, it had the right signs, and missed their small coefficients by up to 7 μV/K. Our only test on a doped crystal whose bands overlap by over 0.1 eV in r²SCAN was Cu₃SbSe₄, which is really a semiconductor, and there it missed measured coefficients by up to 340 μV/K."}, "notes": ["The bands are VASP's, with its own PAW files, since our DFT code can't give spin–orbit coupling with the PAW files that we made to hold 4f in the core. So their gap without the coupling can differ from the ground state's.", "Each mass is that of one parabolic band with as many holes and the same conductivity or Seebeck coefficient. Those are of the holes alone, and count the undoped crystal's own among them.", "The values without an axis are for grains of all orientations side by side.", "While one sign of carrier conducts, the coefficient depends on how the relaxation time changes with energy, and not on its length. The second set of values has scattering in proportion to the density of states, which in doped crystals missed measurements by more, nearly always falling short, and sometimes had the wrong sign. Among undoped semimetals it had the measured sign in CoSi, NbP, NbAs, TaAs and ScAs, but on r²SCAN's bands not in Fe₂VAl.", "Doping only moves the Fermi level in the static crystal's bands, which is crude at 10²¹ per cm³. Phonon drag and polarons are left out, and whether the crystal can be so doped or so heated isn't calculated.", "The remaining notes are on the crystal's structure and ground state.", "Pr is calculated as trivalent, with its 4f electrons held in the core, so their moment and levels are left out. Its PAW file is pslibrary's, regenerated with an added f projector that was set by agreement with VASP."], "caution": "Some of these results are doubtful; see the notes after them.", "values": {"seebeck_coefficient_microvolt_per_K": null}, "structure": {"cell": {"a": 4.304, "b": 17.265, "c": 4.211}, "sites": [["Pr", "4c", 0, 0.1046, 0.25], ["Cu", "4c", 0, 0.3233, 0.25], ["Ge", "4c", 0, 0.4608, 0.25], ["Ge", "4c", 0, 0.751, 0.25]], "relaxed_in": "r²SCAN", "starting_structure": "a calculated one from the Materials Project"}, "ground_state": {"method": "r²SCAN", "program": "our DFT code", "energy_above_hull_meV_per_atom": 0, "magnetic_order_without_4f_moments": "none"}, "notes_on_the_results": {"notes": ["The interpolation misses further points by about 21 meV, which is more than our check allows. So the figures are only a guide, and aren't counted as this crystal's values.", "The undoped crystal's own electrons and holes change the coefficient by 10 μV/K or more up to 10²¹ per cm³ at 300 K, up to 10²¹ at 600 K and up to 10²¹ at 900 K, and the second set's often at heavier doping and lower temperature too. Those values, of which some even have their sign reversed, hang on the overlap, and on giving electrons and holes the same relaxation time. r²SCAN can close a real gap.", "The bands have an overlap of 0.69 eV, against an overlap of 0.88 eV without spin–orbit coupling. A narrow gap or an overlap can change much with the method, and these results with it. The 4f electrons of Pr are held in the core. That leaves out their moments, which would scatter the carriers, and their levels, which may lie in the gap and trap them.", "Within 0.3 eV of their top, the valence bands have maxima at a point near k = (0, 0, 0.2) (2 valleys), at a point near k = (0.13, 0.99, 0.1) (4 valleys, 0.18 eV lower), at a point near k = (0.2, 0.96, 0.19) (4 valleys, 0.19 eV lower) and at a point near k = (0.1, 1, 0) (2 valleys, 0.24 eV lower). Here k is in the reciprocal axes of the conventional cell. Valleys with a barrier of under 15 meV between them count as one.", "BoltzTraP2 interpolated the bands from 796 k-points that symmetry leaves distinct, and misses further points in and around the overlap by about 21 meV.", "If the real crystal has a gap, even HSE06 may leave it too narrow or closed, since the structure was relaxed without one, which can move the bonds that set it.", "The undoped values hang on the overlap, and the coefficient above all on the assumption that electrons and holes have the same relaxation time.", "No doping that was calculated gives the coefficient the carriers' own sign, so they have no power factor."]}, "run_times": {"this_property": ["VASP, r²SCAN single point, 2 runs (8 atoms): 41 s (36 k-points, light settings) and 3.8 min (270 k-points) on 4 vCPUs (Intel Xeon).", "VASP, r²SCAN single point with band energies (8 atoms, 270 k-points, bands at 609 k-points): 13 min on 16 vCPUs (AMD EPYC).", "VASP, r²SCAN+SOC single point with band energies, 4 runs (8 atoms, 320 k-points): from 22 min (bands at 56 k-points) to 71 min (bands at 266 k-points) on 16 vCPUs, summing to 3.1 h.", "BoltzTraP2, band interpolation and Boltzmann transport (8 atoms, 10 bands, 796 irreducible k-points): 40 s on 4 vCPUs (Intel Xeon).", "BoltzTraP2, band interpolation and search for valleys (8 atoms, 10 bands, 796 irreducible k-points): 31 s on 4 vCPUs (Intel Xeon).", "Together these used 54 vCPU-hours."]}}